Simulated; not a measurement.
{"formula": "TaN", "space_group": "P-6m2", "property": "vacancy", "of": {"defect": "N vacancy", "charge": 0}, "method": {"name": "r²SCAN supercell, relaxed in a fixed cell", "program": "dft", "known_error": "In 25 pure metals the vacancy's energy was 0.3 eV from the measured one on average and up to 1.1 eV off; no alloy or metallic compound was checked, and of magnetic compounds only two oxides, whose O vacancies were 0.3 and 0.9 eV too high."}, "notes": ["It is in a supercell of 64 atoms that repeats every 9.7 Å.", "In the compound the chemical potential of N is at most its element's, and wherever it is lower, the vacancy costs less by as much.", "The values leave out spin–orbit coupling.", "The remaining notes are on the crystal's structure and ground state.", "A real form can lie above another if it is made at high pressure or temperature. DFT can also misrank two forms, as r²SCAN puts rutile above anatase, and hcp Co above bcc."], "values": {"formation_energy_with_its_atom_put_in_its_element_eV": 5.26, "the_same_with_no_atom_moved_eV": 5.29, "element_as": "N₂ molecules", "change_of_net_moment_muB": 0.0}, "structure": {"cell": {"a": 2.936, "c": 2.885}, "sites": [["Ta", "1a", 0, 0, 0], ["N", "1d", "1/3", "2/3", 0.5]], "relaxed_in": "r²SCAN", "starting_structure": "a measured one from the Crystallography Open Database"}, "ground_state": {"method": "r²SCAN", "program": "dft", "energy_above_hull_meV_per_atom": 22, "magnetic_order": "none"}, "notes_on_the_results": {"notes": ["Relaxing moves the nearest atoms: 6 Ta by 0.01 Å outwards on average.", "A learned potential (PET-OMat) gave DFT its first guess, and found no other low minimum by pushing the atoms around this vacancy.", "The remaining notes are on the crystal's structure and ground state.", "The crystal lies 22 meV per atom above another structure of this formula, a measured one (COD 2106407) in space group P-62m."]}, "run_times": {"this_property": ["The learned potential PET-OMat, relaxations of a supercell with a vacancy (63 atoms, 1 defect position): 37 s on 16 vCPUs (AMD EPYC).", "r²SCAN relaxation in a fixed cell, 2 runs (3×3×3 k-mesh): 37 s (63 atoms, 5 steps) and 43 s (64 atoms, 4 steps) on 16 vCPUs (AMD EPYC).", "r²SCAN single point, 4 runs (63 atoms): from 20 s (3×3×3 k-mesh) to 1.9 min (6×6×6 k-mesh) on 16 vCPUs (AMD EPYC), summing to 4.1 min.", "r²SCAN single point, 2 runs (2 atoms): 6 s (864 k-points) and 13 s (6,912 k-points) on 4 vCPUs.", "Together these used 98 vCPU-minutes.", "Its runs, timed or not, include those on the perfect crystal, but not any shared ones behind its element's energy."]}}